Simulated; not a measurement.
{"series": "A molecule parts over two of the surface's atoms (the proton's relay: none; the surface: bare AlN(10-10); the atoms to which its halves are drawn: Al and N)", "what_changes": "the etchant", "about": "These values are gathered from the members' own records, and the series may have further members that aren't given here. A pair of members is compared in the methods that have both. The methods disagree on it if two put it in opposite orders, each by more than any stated margin, and it's otherwise too close to tell if one is within that margin. Signs are counted likewise. A percentage is null where the mean size is within the margin. Agreement between methods doesn't show that they're right.", "quantities": [{"quantity": "the largest rise on the whole way from the reactants to the products, any desorption included, in eV", "methods_and_checks": ["Plane-wave PAW DFT on slabs in VASP 6.6.1, with no zero-point terms. A learned potential proposed the structures, r²SCAN+rVV10 converged them, and any other method is a single point on those. This sort of step hasn't been checked against measurements. Where 17 saddles from the same search were set against experiments, mostly for small molecules on silicon and metals, r²SCAN+rVV10's energy from the gas was off by 0.38 eV on average (70% of their mean size), and too low in 16. These checks, and any counts of repeated searches, are from calculations in our DFT code, another code. The quickest 26 of 28 steps that were searched afresh in both codes had the same sort of outcome, though in one a search found only a part of the path. Their r²SCAN+rVV10 barriers and other energies differed by a mean 0.018 eV (under 2%), and by at most 0.05 eV but for two reaction energies (0.13 and 0.28 eV), whose searches probably found different products. The other 2 weren't compared. RPBE has no dispersion term, so can put a state that dispersion binds, as it does a large adsorbed molecule, far too high. The methods' agreement is therefore also counted without it."], "members": [{"member": "HBr", "note": "No saddle was found.", "r²SCAN+rVV10": 0.0}, {"member": "HCl", "note": "No saddle was found.", "r²SCAN+rVV10": 0.0}, {"member": "HF", "note": "No saddle was found.", "r²SCAN+rVV10": 0.0}]}, {"quantity": "the reaction energy, in eV", "methods_and_checks": ["Plane-wave PAW DFT on slabs in VASP 6.6.1, with no zero-point terms. A learned potential proposed the structures, r²SCAN+rVV10 converged them, and any other method is a single point on those. This sort of step hasn't been checked against measurements. Where 17 saddles from the same search were set against experiments, mostly for small molecules on silicon and metals, r²SCAN+rVV10's energy from the gas was off by 0.38 eV on average (70% of their mean size), and too low in 16. These checks, and any counts of repeated searches, are from calculations in our DFT code, another code. The quickest 26 of 28 steps that were searched afresh in both codes had the same sort of outcome, though in one a search found only a part of the path. Their r²SCAN+rVV10 barriers and other energies differed by a mean 0.018 eV (under 2%), and by at most 0.05 eV but for two reaction energies (0.13 and 0.28 eV), whose searches probably found different products. The other 2 weren't compared. RPBE has no dispersion term, so can put a state that dispersion binds, as it does a large adsorbed molecule, far too high. The methods' agreement is therefore also counted without it."], "members": [{"member": "HBr", "note": "Its path ends as Br (on 1 Al) + H (on 1 N).", "r²SCAN+rVV10": -3.53, "HSE06-D3(BJ)": -3.65, "rev-vdW-DF2": -3.29, "RPBE": -2.87}, {"member": "HCl", "note": "Its path ends as Cl (on 1 Al) + H (on 1 N). It's to the lowest product found, which is at another bond or site than the path. The path's own is -3.29 eV in r²SCAN+rVV10.", "r²SCAN+rVV10": -3.51, "HSE06-D3(BJ)": -3.56, "rev-vdW-DF2": -3.26, "RPBE": -2.86}, {"member": "HF", "note": "Its path ends as F (on 1 Al) + H (on 1 N).", "r²SCAN+rVV10": -3.71, "HSE06-D3(BJ)": -3.6, "rev-vdW-DF2": -3.44, "RPBE": -3.15}], "agreement": {"margin": 0.03, "all methods but RPBE": {"on_each_member's_sign": {"agree": 3, "disagree": 0}, "on_each_pair's_order": {"agree": 1, "disagree": 1, "too_close_to_tell": 1}}, "all methods": {"on_each_member's_sign": {"agree": 3, "disagree": 0}, "on_each_pair's_order": {"agree": 1, "disagree": 1, "too_close_to_tell": 1}}, "HSE06-D3(BJ) against r²SCAN+rVV10": {"on_each_member's_sign": {"agree": 3, "disagree": 0}, "on_each_pair's_order": {"agree": 1, "disagree": 1, "too_close_to_tell": 1}, "mean_difference": -0.02, "mean_absolute_difference_as_percent_of_the_mean_size": 2.6, "mean_absolute_difference_in_changes_between_members_as_percent_of_their_mean_size": 115.0}, "rev-vdW-DF2 against r²SCAN+rVV10": {"on_each_member's_sign": {"agree": 3, "disagree": 0}, "on_each_pair's_order": {"agree": 2, "disagree": 0, "too_close_to_tell": 1}, "mean_difference": 0.253, "mean_absolute_difference_as_percent_of_the_mean_size": 7.1, "mean_absolute_difference_in_changes_between_members_as_percent_of_their_mean_size": 15.0}, "RPBE against r²SCAN+rVV10": {"on_each_member's_sign": {"agree": 3, "disagree": 0}, "on_each_pair's_order": {"agree": 2, "disagree": 0, "too_close_to_tell": 1}, "mean_difference": 0.623, "mean_absolute_difference_as_percent_of_the_mean_size": 17.4, "mean_absolute_difference_in_changes_between_members_as_percent_of_their_mean_size": 50.0}}}]}